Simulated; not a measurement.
{"material": "amorphous SiO₂/largely crystalline HfO₂ with an oxide layer of 50% Ca and 50% Nb, at 3.6×10¹⁴ cations/cm²", "family": "thinner and thicker dipole layers between amorphous silica and largely crystalline hafnia", "design": {"dopant": "Ca", "codopant": "Nb", "share": 50, "cations": 4}, "added_cations_1e14_per_cm2": {"Ca": 1.81, "Nb": 1.81}, "method": "Learned potentials made this structure. NEP89 quenched the two films, and PET-MAD relaxed them, and then, with every mass set to 25 u, melted the middle of the stack at 5000 K, held it at 3200 K for 4.5 ps, cooled it to 1400 K in 9 ps and then to 100 K, and relaxed it. r²SCAN at 500 eV (PAW, Γ point, dipole correction) then relaxed it for up to 12 steps, towards 0.12 eV/Å. Atoms tagged 0 stayed where the potentials put them, and those tagged 2 moved as one body. The undoped stacks' and crystalline oxides' values were calculated beforehand in the DFT code, with the same PAW files. A threshold shift is the vacuum step of a blank, which is the same stack with a layer of HfO₂, less this stack's. The blank's layer has as many cations as this one. What HSE06 adds to the blank is taken from a blank with eight. No cell was tested for whether bonds still join the silica to the hafnia.", "check_against_measurements": "At this dose the method failed its check. With La, Al and Y, mean shifts from the blank were 0.165 V off, where predicting no shift gives 0.166, though the three came out in the measured order. From the stack with no layer, which wasn't the check's zero, they were 0.05 V off. The measured values were interpolated or scaled from other doses, and the other elements and quantities are unchecked at this one. No measured shift was compared for Ca. No measured shift was compared for Nb.", "limits": "There is no silicon channel, gate metal or fixed charge, and the layer was put at the interface by hand. The potentials have no explicit long-range electrostatics. PET-MAD's energies favour large dipoles more than r²SCAN's do, so it probably exaggerates differences between layers. The slab's free faces can set its gap. The melt's height is fixed by an assumed volume for each oxide, which the added thickness mostly repeats.", "note": "This is one small glass. Its step scatters from glass to glass by 0.6 to 1.2 V, depending on the layer, so only the mean of many is a prediction. A state's shares are as the DFT code divides it among the atoms, and another division would give other shares.", "zero_of_the_shifts": "The blank only adds HfO₂ to HfO₂, which should shift nothing, yet its vacuum step lies 0.21 ± 0.05 V from that of the stack with no layer, for an unknown cause. So the zero of these shifts is unsure by about that much, and those from the blank were mostly more negative than the measured ones.", "threshold_shift_of_all_cells_V": {"mean": -0.224, "standard_error": 0.067, "cells": 128, "mean_from_the_stack_with_no_layer": -0.011}, "r2SCAN": {"vacuum_step_hafnia_less_silica_eV": -1.747, "slab_gap_eV": 3.036, "highest_filled_state_shares": {"O": 0.94, "Si": 0.04, "Hf": 0.0, "Nb": 0.0, "Ca": 0.02}, "lowest_empty_state_shares": {"O": 0.32, "Si": 0.0, "Hf": 0.05, "Nb": 0.63, "Ca": 0.0}, "threshold_shift_V": 0.075, "largest_force_left_eV_per_angstrom": 0.114, "dopants": {"Ca": {"effective_coordination_number": 4.16, "oxygen_bond_angstrom": 2.375, "share_of_its_oxygens_on_Si": 0.38, "share_of_its_oxygens_on_Hf": 0.62}, "Nb": {"effective_coordination_number": 5.33, "oxygen_bond_angstrom": 1.957, "share_of_its_oxygens_on_Si": 0.18, "share_of_its_oxygens_on_Hf": 0.73}}, "Si_O_Si_bridges": 43, "oxygens_on_one_Si": 10, "O_O_bonds": 0}, "structure_from_the_learned_potentials": {"cell_angstrom": [10.5, 10.5, 28.0], "elements": "O Si O O O O O O O O O O O Si Si Si O O Si Si O O O O Si Si O Si Si O Si O Si O O O O Si O Si Si O O O Si O O O O O Si O O O O O O O Si O Si O Si O O Si Si Si Si O O O Hf O O Hf Hf O O O O O O O O O O O O Hf O O O Hf O Hf O O O O O O Hf O Hf O O Hf Hf Hf O O Hf O O O Hf Hf O O O O Hf O Hf Hf O Hf O Hf O Hf O O Hf Hf O O O Hf O O O Hf O O Nb Nb Ca O Ca O O O O", "tags": "01100111000100001100110111110001100100111000001010010110000111100011001111121122222111212221111211212221112211212222112211212122112221122211121211111111111", "positions_angstrom": [[9.02, 7.674, 6.137], [9.16, 7.68, 11.893], [3.062, 4.715, 9.724], [6.569, 7.898, 8.747], [5.704, 0.952, 7.789], [2.331, 9.113, 12.716], [7.049, 9.853, 12.77], [1.81, 9.81, 10.21], [7.184, 9.766, 6.199], [5.627, 4.313, 5.571], [6.888, 3.154, 7.456], [0.036, 4.898, 12.822], [9.786, 10.264, 6.097], [10.114, 6.482, 6.475], [3.222, 9.884, 6.417], [6.782, 3.162, 5.827], [8.949, 8.243, 13.378], [2.784, 9.369, 16.577], [4.653, 4.762, 6.837], [9.652, 3.538, 6.112], [5.869, 6.191, 10.557], [2.774, 7.371, 10.834], [3.261, 10.345, 7.969], [5.883, 2.776, 9.784], [6.75, 5.719, 11.863], [2.29, 6.169, 9.816], [4.65, 9.966, 11.759], [9.17, 2.73, 15.843], [9.175, 4.836, 8.734], [6.327, 1.685, 5.337], [5.993, 0.391, 6.265], [6.756, 10.18, 10.101], [1.742, 8.558, 11.263], [0.166, 2.249, 5.97], [3.303, 5.57, 6.412], [0.869, 5.797, 10.424], [5.41, 5.811, 7.803], [2.508, 6.942, 6.829], [2.742, 1.822, 9.621], [5.657, 2.949, 11.362], [7.628, 8.961, 9.412], [2.224, 7.022, 8.422], [3.272, 8.268, 6.337], [9.987, 6.098, 8.067], [8.67, 9.215, 6.628], [1.891, 0.118, 5.796], [8.476, 8.45, 10.661], [4.352, 3.371, 7.673], [6.165, 1.568, 11.994], [10.084, 5.055, 5.665], [0.534, 0.724, 6.499], [9.576, 4.202, 10.192], [1.067, 7.062, 6.118], [2.395, 1.401, 17.528], [6.621, 4.102, 11.921], [8.748, 9.251, 8.249], [8.274, 3.358, 5.256], [9.363, 3.619, 7.695], [5.638, 2.512, 8.262], [4.051, 3.14, 11.538], [6.192, 0.016, 11.587], [5.979, 6.216, 13.196], [0.26, 4.547, 11.292], [4.597, 10.316, 5.697], [0.81, 0.624, 8.129], [6.348, 6.304, 9.002], [2.801, 3.233, 10.481], [3.814, 9.687, 13.103], [2.168, 0.381, 9.019], [7.698, 5.417, 8.998], [3.465, 0.401, 14.14], [1.383, 3.338, 11.224], [3.441, 7.556, 17.3], [3.658, 6.616, 15.605], [7.0, 8.533, 19.074], [1.988, 0.779, 22.312], [0.028, 7.986, 17.176], [1.616, 6.859, 17.944], [3.737, 7.178, 22.743], [3.737, 9.985, 22.684], [7.236, 9.987, 22.692], [7.239, 1.928, 22.742], [3.737, 4.736, 22.689], [4.686, 8.757, 14.17], [7.18, 5.984, 18.857], [5.666, 3.378, 16.973], [8.977, 4.782, 20.736], [9.306, 0.022, 14.731], [8.986, 7.504, 20.928], [8.986, 0.782, 22.314], [5.486, 10.03, 20.73], [0.555, 7.608, 15.375], [9.021, 1.747, 17.229], [5.563, 9.921, 18.692], [0.383, 10.056, 17.021], [1.988, 6.03, 22.316], [8.631, 8.973, 17.204], [0.336, 1.141, 19.04], [8.976, 10.031, 20.73], [4.939, 0.813, 17.391], [7.235, 4.738, 22.697], [5.486, 4.782, 20.735], [5.488, 0.78, 22.316], [7.318, 3.485, 19.016], [5.545, 4.654, 18.452], [3.634, 9.073, 19.05], [3.737, 1.926, 22.742], [0.238, 3.366, 21.216], [1.854, 10.289, 18.515], [2.27, 4.98, 18.667], [1.985, 4.778, 20.734], [9.143, 6.549, 17.607], [3.739, 8.616, 21.213], [1.988, 2.251, 20.924], [5.487, 7.503, 20.93], [1.985, 10.026, 20.729], [4.468, 10.245, 15.767], [8.854, 4.715, 18.58], [0.235, 9.986, 22.682], [0.238, 7.178, 22.742], [7.223, 0.613, 18.556], [0.266, 3.894, 19.018], [0.238, 8.615, 21.212], [7.255, 7.887, 15.426], [7.237, 3.371, 21.219], [9.231, 0.016, 18.53], [7.239, 7.18, 22.744], [3.738, 3.367, 21.216], [9.334, 4.175, 16.631], [6.773, 1.798, 16.854], [0.239, 1.927, 22.741], [8.986, 6.032, 22.319], [5.49, 2.254, 20.93], [4.032, 6.099, 18.544], [5.49, 6.94, 14.905], [5.488, 6.031, 22.32], [8.987, 2.255, 20.928], [0.236, 4.736, 22.687], [6.121, 6.074, 16.683], [0.818, 2.495, 17.397], [3.764, 3.668, 19.119], [1.987, 7.5, 20.926], [6.482, 0.172, 15.453], [7.237, 8.62, 21.216], [0.198, 8.928, 19.136], [1.82, 4.176, 16.935], [7.894, 9.512, 14.429], [7.349, 7.41, 17.506], [0.672, 5.286, 14.89], [7.748, 2.562, 15.192], [0.987, 9.815, 14.768], [0.198, 2.445, 15.404], [8.295, 6.264, 11.842], [5.321, 8.613, 17.026], [0.261, 8.012, 11.627]]}, "structure_after_r2SCAN": {"cell_angstrom": [10.5, 10.5, 28.0], "elements": "O Si O O O O O O O O O O O Si Si Si O O Si Si O O O O Si Si O Si Si O Si O Si O O O O Si O Si Si O O O Si O O O O O Si O O O O O O O Si O Si O Si O O Si Si Si Si O O O Hf O O Hf Hf O O O O O O O O O O O O Hf O O O Hf O Hf O O O O O O Hf O Hf O O Hf Hf Hf O O Hf O O O Hf Hf O O O O Hf O Hf Hf O Hf O Hf O Hf O O Hf Hf O O O Hf O O O Hf O O Nb Nb Ca O Ca O O O O", "tags": "01100111000100001100110111110001100100111000001010010110000111100011001111121122222111212221111211212221112211212222112211212122112221122211121211111111111", "positions_angstrom": [[9.02, 7.674, 6.137], [9.141, 7.658, 11.861], [3.067, 4.702, 9.719], [6.569, 7.898, 8.747], [5.704, 0.952, 7.789], [2.299, 9.123, 12.654], [6.988, 9.798, 12.694], [1.79, 9.792, 10.179], [7.184, 9.766, 6.199], [5.627, 4.313, 5.571], [6.888, 3.154, 7.456], [0.046, 4.941, 12.782], [9.786, 10.264, 6.097], [10.114, 6.482, 6.475], [3.222, 9.884, 6.417], [6.782, 3.162, 5.827], [8.938, 8.253, 13.335], [2.759, 9.494, 16.427], [4.653, 4.762, 6.837], [9.652, 3.538, 6.112], [5.848, 6.16, 10.539], [2.763, 7.345, 10.838], [3.261, 10.345, 7.969], [5.859, 2.781, 9.783], [6.74, 5.691, 11.835], [2.296, 6.153, 9.802], [4.613, 9.959, 11.628], [9.139, 2.814, 15.67], [9.175, 4.836, 8.734], [6.327, 1.685, 5.337], [5.993, 0.391, 6.265], [6.768, 10.205, 10.048], [1.716, 8.536, 11.219], [0.166, 2.249, 5.97], [3.303, 5.57, 6.412], [0.864, 5.772, 10.374], [5.41, 5.811, 7.803], [2.508, 6.942, 6.829], [2.747, 1.807, 9.633], [5.639, 2.937, 11.36], [7.624, 8.965, 9.394], [2.224, 7.022, 8.422], [3.272, 8.268, 6.337], [9.987, 6.098, 8.067], [8.67, 9.215, 6.628], [1.891, 0.118, 5.796], [8.445, 8.434, 10.647], [4.352, 3.371, 7.673], [6.128, 1.543, 11.975], [10.084, 5.055, 5.665], [0.534, 0.724, 6.499], [9.561, 4.193, 10.189], [1.067, 7.062, 6.118], [2.355, 1.52, 17.389], [6.619, 4.077, 11.913], [8.748, 9.251, 8.249], [8.274, 3.358, 5.256], [9.363, 3.619, 7.695], [5.638, 2.512, 8.262], [4.036, 3.141, 11.548], [6.162, 0.006, 11.516], [5.947, 6.21, 13.141], [0.256, 4.541, 11.264], [4.597, 10.316, 5.697], [0.81, 0.624, 8.129], [6.348, 6.304, 9.002], [2.798, 3.228, 10.477], [3.783, 9.714, 12.981], [2.168, 0.381, 9.019], [7.698, 5.417, 8.998], [3.462, 0.472, 13.971], [1.373, 3.33, 11.205], [3.377, 7.67, 17.158], [3.582, 6.699, 15.482], [6.964, 8.643, 18.921], [1.952, 0.907, 22.163], [-0.02, 8.072, 17.037], [1.566, 6.97, 17.828], [3.701, 7.306, 22.594], [3.701, 10.113, 22.535], [7.2, 10.115, 22.543], [7.202, 2.056, 22.593], [3.701, 4.864, 22.54], [4.65, 8.804, 14.06], [7.148, 6.089, 18.729], [5.628, 3.473, 16.83], [8.941, 4.91, 20.587], [9.287, 0.102, 14.545], [8.95, 7.632, 20.779], [8.95, 0.91, 22.165], [5.45, 10.158, 20.581], [0.57, 7.707, 15.266], [8.982, 1.802, 17.033], [5.526, 10.031, 18.539], [0.344, 10.139, 16.874], [1.951, 6.158, 22.167], [8.58, 9.068, 17.02], [0.283, 1.254, 18.875], [8.94, 10.159, 20.581], [4.908, 0.912, 17.228], [7.199, 4.866, 22.548], [5.45, 4.91, 20.586], [5.452, 0.908, 22.166], [7.291, 3.594, 18.864], [5.502, 4.764, 18.29], [3.596, 9.194, 18.904], [3.701, 2.054, 22.593], [0.202, 3.494, 21.067], [1.813, 10.407, 18.365], [2.231, 5.104, 18.529], [1.949, 4.906, 20.584], [9.086, 6.638, 17.425], [3.703, 8.744, 21.064], [1.952, 2.379, 20.775], [5.451, 7.631, 20.781], [1.948, 10.154, 20.58], [4.453, 10.331, 15.616], [8.814, 4.83, 18.434], [0.199, 10.114, 22.532], [0.202, 7.306, 22.593], [7.188, 0.708, 18.393], [0.238, 4.007, 18.88], [0.202, 8.743, 21.063], [7.195, 7.92, 15.315], [7.201, 3.499, 21.07], [9.192, 0.115, 18.361], [7.203, 7.308, 22.595], [3.702, 3.495, 21.067], [9.299, 4.234, 16.512], [6.743, 1.9, 16.694], [0.203, 2.055, 22.592], [8.95, 6.16, 22.17], [5.454, 2.382, 20.781], [3.991, 6.22, 18.392], [5.426, 6.985, 14.803], [5.452, 6.159, 22.171], [8.951, 2.383, 20.779], [0.2, 4.864, 22.538], [6.048, 6.149, 16.588], [0.776, 2.613, 17.255], [3.725, 3.792, 18.969], [1.951, 7.628, 20.777], [6.481, 0.24, 15.32], [7.201, 8.748, 21.067], [0.158, 9.038, 18.984], [1.784, 4.297, 16.8], [7.886, 9.556, 14.339], [7.292, 7.506, 17.365], [0.746, 5.371, 14.808], [7.711, 2.666, 15.024], [0.966, 9.942, 14.64], [0.178, 2.545, 15.25], [8.278, 6.242, 11.817], [5.279, 8.704, 16.887], [0.238, 7.988, 11.565]]}, "run_times": ["melt and quench of 2 cells with the learned potential PET-MAD, 64 runs (155 atoms): 2,238 to 5,243 s each on 4 vCPUs (AMD EPYC, Intel Xeon).", "r²SCAN relaxation, 128 runs (155 atoms): 98 to 640 s each on 16 vCPUs (AMD EPYC, Intel Xeon).", "HSE06 single point, 4 runs (155 atoms): 400 to 647 s each on 16 vCPUs (AMD EPYC)."]}